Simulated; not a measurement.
{"formula": "Cd4TeSe3", "space_group": "R3m", "property": "doping limits", "method": {"name": "r²SCAN+rVV10 supercells of the charged native defects, at one k-point, corrected for their size, and set against HSE06's band edges", "program": "VASP 6.6.1, with our DFT code for the band edges and the permittivity, and pydefect 0.10.1 for the correction", "known_error": "Where two crystals' limits differed by 0.75 eV or more, the one with the lower value had reached the higher measured carrier density in 26 of 26 p-type pairs, mostly against three oxides, and 36 of 47 n-type ones, and in wide gaps the limits can be too hopeful by 0.7 eV or more."}, "notes": ["A limit is the Fermi level at which the first of these native defects costs nothing, and says nothing of whether a dopant dissolves or is shallow.", "The remaining notes are on the crystal's structure and ground state.", "The ground state's two gaps alone don't show whether spin–orbit coupling has inverted the bands.", "With spin–orbit coupling a gap in r²SCAN+rVV10 is usually too narrow, unless the bands are inverted, so it needn't be nearer the real one than the gap without."], "caution": "Some of these results are doubtful; see the notes after them.", "values": {"host_band_gap_eV": 0.92, "p_type_limit_above_valence_band_eV": -0.41, "n_type_limit_below_conduction_band_eV": -0.75, "growth_for_these_limits": "the best for each doping"}, "structure": {"cell": {"a": 4.388, "c": 42.991}, "sites": [["Cd", "3a", 0, 0, 0], ["Cd", "3a", 0, 0, 0.2419], ["Cd", "3a", 0, 0, 0.4943], ["Cd", "3a", 0, 0, 0.747], ["Te", "3a", 0, 0, 0.3074], ["Se", "3a", 0, 0, 0.0612], ["Se", "3a", 0, 0, 0.5559], ["Se", "3a", 0, 0, 0.8085]], "relaxed_in": "r²SCAN+rVV10", "starting_structure": "a calculated one from the Alexandria database"}, "ground_state": {"method": "r²SCAN+rVV10", "program": "our DFT code", "energy_above_hull_meV_per_atom": 14, "magnetic_order": "none"}, "notes_on_the_results": {"notes": ["The limits are from vacancies of Cd, Te and Se; interstitial Cd, Te and Se; the antisites Se on Cd, Te on Cd, Cd on Se and Cd on Te. Of the sites of Cd, only three were calculated. Net charges are in brackets, with any spin. With its electrons paired, each is taken at its usual charges, or, if it has none, at growing charges of both signs, up to one that is too great for it, and beyond 4 only as far as its ions' full charges lead. Unpaired electrons are tried where one of those states has a level for them. A listed state needn't be the defect's stable one anywhere in the gap, and at a high charge may include carriers that the host traps beside it. The supercell has 56 atoms, and its images lie 11.6 Å apart. There, at one mean-value k-point, away from Γ, VASP relaxed 78 defect structures with PBEsol, and then, with r²SCAN+rVV10, each defect's best at each charge that it held. A relaxation stops, often at its first step in the second functional, once it is predicted to gain under 4 meV more in the first or 8 meV in the second, and that gain is counted. One that runs out of steps may have up to 50 meV left. The size correction (after Kumagai and Oba) uses a static permittivity of 9.8 to 10.0 by axis, from our DFT code's perturbation theory with r²SCAN. That functional gives this crystal a direct gap of only 0.53 eV, so the permittivity is a rough one, from a coarse k-mesh that avoids the points of high symmetry.", "Aligned by the mean electrostatic potential, HSE06's valence-band top lies 0.22 eV below r²SCAN+rVV10's, and its conduction-band bottom 0.24 eV above r²SCAN+rVV10's, whose gap is 0.46 eV with the supercell's settings. These values leave out spin–orbit coupling, which narrows the ground state's gap by 0.26 eV. The chemical potentials are bounded by the crystal's competing phases, calculated in our DFT code with r²SCAN+rVV10 at 0 K. Any lower form of its own formula is ignored. These energies put the crystal 14 meV per atom above its competing phases of other formulas, which is within the functional's error, so it is taken as level with them, which narrows the chemical potentials' range or fixes them.", "p-type limit: −0.41 eV, counted from the valence-band top into the gap, and so inside the band. Only with the Fermi level there would interstitial Cd (2+) cost nothing. This is with chemical potentials, counted from the elements at 0 K, of −1.03 eV for Cd, 0.00 eV for Te and −0.42 eV for Se, in equilibrium with elemental Te, solid CdSe from the Materials Project and solid CdTe from the Materials Project.", "In that growth, with the Fermi level at the valence-band top, the formation energies, in the order in which the donors would pin it, are 0.82 eV for interstitial Cd (2+), 1.10 eV for Te on Cd (2+), 1.48 eV for the Te vacancy (2+), 1.68 eV for the Se vacancy (2+), 1.73 eV for Se on Cd (2+), 3.72 eV for Cd on Se (4+), 3.85 eV for Cd on Te (4+), 3.33 eV for Cd on Te (3+, spin 1/2), 3.36 eV for Cd on Se (3+, spin 1/2), 1.16 eV for Te on Cd (+, spin 1/2), 2.58 eV for Cd on Te (2+), 2.84 eV for Cd on Se (2+), 1.63 eV for Se on Cd (+, spin 1/2), 3.06 eV for Cd on Te (+, spin 1/2) and 3.55 eV for Cd on Se (+, spin 1/2). Where a defect costs more at a greater charge, by these energies it never takes that charge with the Fermi level in the gap. Interstitial Cd (2+) has 1 Se at 2.70 Å and 3 Te at 2.82 Å.", "n-type limit: −0.75 eV, counted from the conduction-band bottom into the gap, and so inside the band. Only with the Fermi level there would the Cd vacancy (2−) cost nothing. This is with chemical potentials, counted from the elements at 0 K, of 0.00 eV for Cd, −1.03 eV for Te and −1.45 eV for Se, in equilibrium with elemental Cd, solid CdSe from the Materials Project and solid CdTe from the Materials Project.", "In that growth, with the Fermi level at the conduction-band bottom, the formation energies, in the order in which the acceptors would pin it, are 1.49 eV for the Cd vacancy (2−), 1.68 eV for the Te vacancy (2−), 2.23 eV for the Se vacancy (2−), 1.29 eV for the Te vacancy (−, spin 1/2), 2.80 eV for Cd on Te (2−), 6.43 eV for Cd on Se (4−), 3.29 eV for Cd on Se (2−), 4.98 eV for Cd on Se (3−, spin 1/2), 1.80 eV for the Cd vacancy (−, spin 1/2), 1.87 eV for the Se vacancy (−, spin 1/2), 2.02 eV for Cd on Te (−, spin 1/2), 4.46 eV for interstitial Se (2−), 2.77 eV for Cd on Se (−, spin 1/2), 5.58 eV for interstitial Te (2−) and 4.10 eV for interstitial Se (−, spin 1/2). Where a defect costs more at a greater charge, by these energies it never takes that charge with the Fermi level in the gap. Around the Cd vacancy (2−), its nearest Se (at first 2.63 Å away) moves about 0.3 Å inwards, and its 3 nearest Te (at first 2.77 Å away) move about 0.4 Å inwards.", "Se on Cd (4+), Se on Cd (3+), Te on Cd (4+) and Te on Cd (3+) are left out, since each doesn't hold that charge here, and takes electrons from the valence band or from distant atoms. Interstitial Te (−), Cd on Te (4−) and Cd on Te (3−) are left out, since each doesn't hold that charge here, and gives electrons to the conduction band or to distant atoms. Whether a defect holds a charge was tested only in PBEsol or r²SCAN, so a state that is left out might be held with the Fermi level between r²SCAN's band edge and HSE06's. Both limits lie beyond r²SCAN's own band edges, so such a state could pin the Fermi level sooner. A hole or an electron in a wide orbital that is made of a band's own states is taken to move with that band's edge from r²SCAN to HSE06. The formation energies above include that change, which is 0.22 eV for the Cd vacancy (−, spin 1/2), 0.47 eV for Cd on Se (4−) and 0.24 eV for Cd on Se (3−, spin 1/2). Far inside a band, a charge state that wasn't calculated can form first. So may one that the defect doesn't hold at the band's edge. Such a limit can therefore be too hopeful, by up to about 1 eV.", "The remaining notes are on the crystal's structure and ground state.", "Another structure of this formula, one from the Materials Project in space group Pmm2, lies 6 meV per atom below the crystal.", "In r²SCAN+rVV10, a gap as narrow as this crystal's is often half the real one, or less."]}, "run_times": {"this_property": ["Our DFT code, r²SCAN single point, 2 runs (8 atoms): 10 s (49 k-points) and 12 s (196 k-points) on 4 vCPUs (AMD EPYC).", "Our DFT code, r²SCAN single point with band energies, 3 runs (8 atoms): from 11 s (100 k-points, bands at 4 k-points) to 22 s (98 k-points, bands at 59 k-points) on 4 vCPUs (AMD EPYC), summing to 45 s.", "Our DFT code, HSE06 single point (8 atoms, 100 k-points): 40 min on 16 vCPUs (AMD EPYC).", "Our DFT code, r²SCAN DFPT permittivity and Born charges with their ground state (8 atoms, 49 k-points): 7.3 min on 4 vCPUs (AMD EPYC).", "Our DFT code, r²SCAN DFPT Γ-point phonons with their ground state (8 atoms, 49 k-points): 9.7 min on 16 vCPUs (AMD EPYC).", "pydefect, finite-size charge corrections, 108 runs: 2 to 4 s each on 4 vCPUs, summing to 4.6 min.", "Its runs, timed or not, include those on the perfect crystal, and any on an element, but not those behind its hull of competing phases."]}}